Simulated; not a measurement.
{"material": "PbHfO₃/KTaO₃ on KTaO₃(001)", "family": "junctions of perovskite oxides", "design": {"substrate": "KTaO3", "face": "001", "first": "PbHfO3", "second": "KTaO3"}, "junction": "PbHfO₃/KTaO₃ on KTaO₃(001)", "structure": "perovskite", "substrate": "KTaO₃", "face": "(001)", "method": {"program": "dft", "version": "0.2.0 for most permittivities and relaxations of superlattices", "settings": "PAW at 520 eV. Each layer is relaxed in r²SCAN as a strained bulk crystal. Its band edges are those of a dielectric-dependent hybrid, which is PBE0 with its share of exact exchange set once to the inverse of the layer's electronic permittivity in r²SCAN. r²SCAN adds the shifts from a finer k-mesh and from spin–orbit coupling. The potentials at the atoms of an r²SCAN superlattice line up the two layers, whose middles are held while the interfaces relax, and the barriers are the mean of its two interfaces'."}, "check_against_measurements": {"summary": "The barrier for holes was compared with five measured junctions (Schafranek et al., 2011; Treske et al., 2015; Baniecki et al., 2017; Kim et al., 2019; Hoffmann et al., 2026), which are too few for a verdict. Two of the five are photoemission values that their authors think 0.3 and 0.4 eV too small, and two more junctions were left out since laboratories disagree. Its mean error was 0.58 eV in a value, more than the measured values' mean size of 0.34 eV, and 0.43 eV in a change between two junctions, which beats predicting no change (0.73 eV) only through one of the five. Two barriers calculated as 1.1 eV were measured as 0.16 and 0.30 eV, and one calculated as −0.54 eV as 0.15 eV. HSE06, which hadn't been chosen beforehand, did better on the same five, with 0.37 eV in a value and 0.16 eV in a change. The barrier for electrons did worse than predicting no change, with a mean error of 1.2 eV on six junctions, whose values were derived from valence offsets and gaps, or from tunnelling fits that their authors call underestimates (Kim et al., 2017 and 2019; Cho et al., 2021). Alloys and the gaps are unchecked.", "properties": {"barrier for holes": {"bar": "missed, with too few cases, an error in a change of 0.43 eV, against a bar of 0.35 and 0.73 for predicting no change, and an error in a value of 0.58 eV, against a bar of 0.17", "least_change_taken_as_resolved": "0.75 eV"}}, "failed": {"barrier for electrons": "an error in a change of 0.83 eV, against a bar of 0.13 and 0.27 for predicting no change"}}, "warnings": "An alloy is one small ordered cell, the interfaces are undoped, and the atoms don't vibrate. Whether a layer could be grown, or would relax its strain, separate or take another structure, is untested. Each bulk layer keeps a centre of inversion, so a ferroelectric is calculated unpolarised. The superlattice's free planes can polarise. In five junctions with a titanate, barring their moves in the plane changed the r²SCAN line-up by up to 0.05 eV. Relaxed in the DFT code's r²SCAN, eleven alloys' lattice constants lay from 0.1% below to 0.8% above the interpolated ones, so an alloy's strains can be out by that much. Two B cations in equal amounts are in rock-salt order, whose gap may be far from a random alloy's. The layers share an AO plane at one interface and a BO₂ plane at the other, and the barriers are the mean of the two. Those planes leave no charge even where the cations' valences differ, so any electron gas is left out.", "definitions": "The barrier for electrons is the second layer's conduction edge less the first's, and that for holes is the first's valence edge less the second's. Of the four methods, the last is the result, and the only one that the check against measurements speaks of. The substrate only sets the lattice in the plane. Strain is positive under tension, against a lattice that in an alloy is interpolated linearly between calculated ones.", "barriers_from_the_first_layer_into_the_second_eV": {"r²SCAN": {"electrons": -0.602, "holes": 0.525}, "HSE06": {"electrons": -0.462, "holes": 0.802}, "dielectric-dependent hybrid": {"electrons": -0.368, "holes": 0.906}, "that hybrid with spin–orbit coupling": {"electrons": -0.174, "holes": 0.901}}, "calculated_alignment": "staggered (type II)", "layers": [{"material": "PbHfO₃", "is_an_ordered_model_of_an_alloy": false, "strains_along_the_cell_vectors_in_the_plane_percent": [-2.94, -2.94], "principal_strains_in_the_plane_percent": [-2.94, -2.94], "strain_along_the_growth_percent": 2.85, "mean_bonds_A": {"Hf–O": 2.072}, "mean_B_O_B_angles_degrees": {"in the plane": 154.0, "across the plane": 170.5}, "electronic_permittivity_r2scan": 5.86, "share_of_exact_exchange": 0.171, "orbitals_of_the_edges_r2scan": {"valence": {"O 2p": 0.753, "Pb 6s": 0.24}, "conduction": {"O 2s": 0.148, "O 2p": 0.049, "Hf 5s": 0.01, "Hf 5d": 0.044, "Pb 6p": 0.746}}, "gap_eV": {"r²SCAN": 2.703, "HSE06": 3.239, "dielectric-dependent hybrid": 3.385, "that hybrid with spin–orbit coupling": 3.048}, "structure_before_relaxing_A": {"symbols": ["O", "O", "O", "O", "O", "O", "O", "O", "O", "O", "O", "O", "Hf", "Hf", "Hf", "Hf", "Pb", "Pb", "Pb", "Pb"], "cell": [[5.643, 0.0, 0.0], [0.0, 5.643, 0.0], [0.0, 0.0, 8.370597]], "positions": [[1.269675, 1.551825, -0.209271], [4.091175, 1.269675, 0.209271], [1.551825, 4.373325, -0.209271], [4.373325, 4.091175, 0.209271], [0.282142, 0.0, 2.092649], [2.539358, 2.8215, 2.092649], [1.551825, 1.269675, 4.39457], [4.373325, 1.551825, 3.976028], [1.269675, 4.091175, 4.39457], [4.091175, 4.373325, 3.976028], [-0.282142, 0.0, 6.277948], [3.103642, 2.8215, 6.277948], [0.0, 0.0, 0.0], [2.8215, 2.8215, 0.0], [0.0, 0.0, 4.185299], [2.8215, 2.8215, 4.185299], [2.8215, 0.0, 2.092649], [0.0, 2.8215, 2.092649], [2.8215, 0.0, 6.277948], [0.0, 2.8215, 6.277948]]}, "structure_after_relaxing_A": {"symbols": ["O", "O", "O", "O", "O", "O", "O", "O", "O", "O", "O", "O", "Hf", "Hf", "Hf", "Hf", "Pb", "Pb", "Pb", "Pb"], "cell": [[5.643, 0.0, 0.0], [0.0, 5.643, 0.0], [0.0, -0.048126, 8.456277]], "positions": [[1.091976, 1.680899, 8.364551], [3.913476, 1.092475, 0.091726], [1.729524, 4.502399, 8.364551], [4.551024, 3.913975, 0.091726], [0.175719, -0.012032, 2.114069], [2.645781, 2.809468, 2.114069], [1.729524, 1.068412, 4.319865], [4.551024, 1.704962, 4.136413], [1.091976, 3.889912, 4.319865], [3.913476, 4.526462, 4.136413], [5.467281, -0.036095, 6.342208], [2.997219, 2.785405, 6.342208], [0.0, 0.0, 0.0], [2.8215, 2.8215, -0.0], [0.0, -0.024063, 4.228139], [2.8215, 2.797437, 4.228139], [2.766146, -0.012032, 2.114069], [0.055354, 2.809468, 2.114069], [2.876854, -0.036095, 6.342208], [-0.055354, 2.785405, 6.342208]]}}, {"material": "KTaO₃", "is_an_ordered_model_of_an_alloy": false, "strains_along_the_cell_vectors_in_the_plane_percent": [0.0, 0.0], "principal_strains_in_the_plane_percent": [0.0, 0.0], "strain_along_the_growth_percent": -0.0, "mean_bonds_A": {"Ta–O": 1.995}, "mean_B_O_B_angles_degrees": {"in the plane": 180.0, "across the plane": 180.0}, "electronic_permittivity_r2scan": 4.91, "share_of_exact_exchange": 0.204, "orbitals_of_the_edges_r2scan": {"valence": {"O 2p": 1.0}, "conduction": {"Ta 5d": 1.0}}, "gap_eV": {"r²SCAN": 2.626, "HSE06": 3.579, "dielectric-dependent hybrid": 3.922, "that hybrid with spin–orbit coupling": 3.775}, "structure_before_relaxing_A": {"symbols": ["O", "O", "O", "O", "O", "O", "O", "O", "O", "O", "O", "O", "Ta", "Ta", "Ta", "Ta", "K", "K", "K", "K"], "cell": [[5.643, 0.0, 0.0], [0.0, 5.643, 0.0], [0.0, 0.0, 7.98]], "positions": [[1.269675, 1.551825, -0.19951], [4.091175, 1.269675, 0.19951], [1.551825, 4.373325, -0.19951], [4.373325, 4.091175, 0.19951], [0.282136, 0.0, 1.995], [2.539364, 2.8215, 1.995], [1.269675, 1.551825, 4.18951], [4.091175, 1.269675, 3.79049], [1.551825, 4.373325, 4.18951], [4.373325, 4.091175, 3.79049], [-0.282136, 0.0, 5.985], [3.103636, 2.8215, 5.985], [0.0, 0.0, 0.0], [2.8215, 2.8215, 0.0], [0.0, 0.0, 3.99], [2.8215, 2.8215, 3.99], [2.8215, 0.0, 1.995], [0.0, 2.8215, 1.995], [2.8215, 0.0, 5.985], [0.0, 2.8215, 5.985]]}, "structure_after_relaxing_A": {"symbols": ["O", "O", "O", "O", "O", "O", "O", "O", "O", "O", "O", "O", "Ta", "Ta", "Ta", "Ta", "K", "K", "K", "K"], "cell": [[5.643, 0.0, 0.0], [0.0, 5.643, 0.0], [0.0, 0.0, 7.979833]], "positions": [[1.410542, 1.410984, 7.979311], [4.232042, 1.410516, 0.000522], [1.410958, 4.232484, 7.979311], [4.232458, 4.232016, 0.000522], [0.000791, -5.2e-05, 1.994958], [2.820709, 2.821448, 1.994958], [1.410542, 1.410984, 3.990439], [4.232042, 1.410516, 3.989395], [1.410958, 4.232484, 3.990439], [4.232458, 4.232016, 3.989395], [5.642209, 5.2e-05, 5.984875], [2.822291, 2.821552, 5.984875], [0.0, -0.0, 0.0], [2.8215, 2.8215, 0.0], [0.0, -0.0, 3.989917], [2.8215, 2.8215, 3.989917], [2.821659, -0.000217, 1.994958], [-0.000159, 2.821283, 1.994958], [2.821341, 0.000217, 5.984875], [0.000159, 2.821717, 5.984875]]}}], "superlattice": {"thicknesses_A": {"KTaO₃": 21.9, "PbHfO₃": 27.5}, "atoms_held": [1, 3, 6, 8, 11, 14, 17, 20, 23, 26, 29, 31, 34, 36, 39, 42, 45, 48, 51, 53, 56, 59, 63, 66, 70, 73, 76, 79, 82, 85, 89, 92, 95, 98, 102, 105, 108, 111, 115, 118], "structure_before_relaxing_A": {"symbols": ["O", "O", "O", "O", "O", "O", "O", "O", "O", "O", "O", "O", "O", "O", "O", "O", "O", "O", "O", "O", "O", "O", "O", "O", "O", "O", "O", "O", "O", "O", "O", "O", "O", "Ta", "Ta", "Ta", "Ta", "Ta", "Ta", "Ta", "Ta", "Ta", "Ta", "Ta", "K", "K", "K", "K", "K", "K", "K", "K", "K", "K", "K", "O", "O", "O", "O", "O", "O", "O", "O", "O", "O", "O", "O", "O", "O", "O", "O", "O", "O", "O", "O", "O", "O", "O", "O", "O", "O", "O", "O", "O", "O", "O", "O", "O", "O", "O", "O", "O", "O", "O", "Hf", "Hf", "Hf", "Hf", "Hf", "Hf", "Hf", "Hf", "Hf", "Hf", "Hf", "Hf", "Hf", "Pb", "Pb", "Pb", "Pb", "Pb", "Pb", "Pb", "Pb", "Pb", "Pb", "Pb", "Pb", "Pb"], "cell": [[5.643, 0.0, 0.0], [0.0, 5.643, 0.0], [0.0, -0.15641, 49.427441]], "positions": [[1.410542, 1.254574, 49.426919], [1.410542, 1.410984, 7.979311], [1.410542, 1.410984, 15.959144], [4.232042, 1.410516, 7.980355], [4.232042, 1.410516, 15.960188], [1.410958, 4.076074, 49.426919], [1.410958, 4.232484, 7.979311], [1.410958, 4.232484, 15.959144], [4.232458, 4.232016, 7.980355], [4.232458, 4.232016, 15.960188], [0.000791, -5.2e-05, 1.994958], [0.000791, -5.2e-05, 9.974791], [0.000791, -5.2e-05, 17.954624], [2.820709, 2.821448, 1.994958], [2.820709, 2.821448, 9.974791], [2.820709, 2.821448, 17.954624], [1.410542, 1.410984, 3.990439], [1.410542, 1.410984, 11.970272], [1.410542, 1.410984, 19.950105], [4.232042, 1.410516, 3.989395], [4.232042, 1.410516, 11.969228], [4.232042, 1.410516, 19.949061], [1.410958, 4.232484, 3.990439], [1.410958, 4.232484, 11.970272], [1.410958, 4.232484, 19.950105], [4.232458, 4.232016, 3.989395], [4.232458, 4.232016, 11.969228], [4.232458, 4.232016, 19.949061], [5.642209, 5.2e-05, 5.984875], [5.642209, 5.2e-05, 13.964708], [2.822291, 2.821552, 5.984875], [2.822291, 2.821552, 13.964708], [2.822291, 2.821552, 21.944541], [-0.0, -0.0, -0.0], [-0.0, -0.0, 7.979833], [-0.0, -0.0, 15.959666], [2.8215, 2.8215, 7.979833], [2.8215, 2.8215, 15.959666], [-0.0, -0.0, 3.989917], [-0.0, -0.0, 11.96975], [-0.0, -0.0, 19.949583], [2.8215, 2.8215, 3.989917], [2.8215, 2.8215, 11.96975], [2.8215, 2.8215, 19.949583], [2.821659, -0.000217, 1.994958], [2.821659, -0.000217, 9.974791], [2.821659, -0.000217, 17.954624], [5.642841, 2.821283, 1.994958], [5.642841, 2.821283, 9.974791], [5.642841, 2.821283, 17.954624], [2.821341, 0.000217, 5.984875], [2.821341, 0.000217, 13.964708], [0.000159, 2.821717, 5.984875], [0.000159, 2.821717, 13.964708], [0.000159, 2.821717, 21.944541], [1.091976, 1.716994, 23.966884], [1.091976, 1.668868, 32.423161], [1.091976, 1.620742, 40.879438], [3.913476, 1.080444, 24.150336], [3.913476, 1.032318, 32.606613], [3.913476, 0.984192, 41.06289], [3.913476, 1.092475, 0.091726], [1.729524, 4.538494, 23.966884], [1.729524, 4.490368, 32.423161], [1.729524, 4.442242, 40.879438], [4.551024, 3.901944, 24.150336], [4.551024, 3.853818, 32.606613], [4.551024, 3.805692, 41.06289], [4.551024, 3.913975, 0.091726], [0.175719, -0.024063, 26.172679], [0.175719, -0.072189, 34.628956], [0.175719, -0.120315, 43.085233], [2.645781, 2.797437, 26.172679], [2.645781, 2.749311, 34.628956], [2.645781, 2.701185, 43.085233], [1.729524, 1.056381, 28.378475], [1.729524, 1.008255, 36.834752], [1.729524, 0.960129, 45.291029], [4.551024, 1.692931, 28.195023], [4.551024, 1.644805, 36.6513], [4.551024, 1.596679, 45.107577], [1.091976, 3.877881, 28.378475], [1.091976, 3.829755, 36.834752], [1.091976, 3.781629, 45.291029], [3.913476, 4.514431, 28.195023], [3.913476, 4.466305, 36.6513], [3.913476, 4.418179, 45.107577], [5.467281, -0.0, 21.944541], [5.467281, -0.048126, 30.400818], [5.467281, -0.096252, 38.857095], [5.467281, -0.144378, 47.313372], [2.997219, 2.773374, 30.400818], [2.997219, 2.725248, 38.857095], [2.997219, 2.677122, 47.313372], [-0.0, -0.012031, 24.05861], [-0.0, -0.060157, 32.514887], [-0.0, -0.108283, 40.971164], [2.8215, 2.809469, 24.05861], [2.8215, 2.761343, 32.514887], [2.8215, 2.713217, 40.971164], [2.8215, 2.8215, -0.0], [-0.0, -0.036094, 28.286749], [-0.0, -0.08422, 36.743026], [-0.0, -0.132346, 45.199303], [2.8215, 2.785406, 28.286749], [2.8215, 2.73728, 36.743026], [2.8215, 2.689154, 45.199303], [2.766146, -0.024063, 26.172679], [2.766146, -0.072189, 34.628956], [2.766146, -0.120315, 43.085233], [0.055354, 2.797437, 26.172679], [0.055354, 2.749311, 34.628956], [0.055354, 2.701185, 43.085233], [2.876854, -0.0, 21.944541], [2.876854, -0.048126, 30.400818], [2.876854, -0.096252, 38.857095], [2.876854, -0.144378, 47.313372], [5.587646, 2.773374, 30.400818], [5.587646, 2.725248, 38.857095], [5.587646, 2.677122, 47.313372]]}, "structure_after_relaxing_A": {"symbols": ["O", "O", "O", "O", "O", "O", "O", "O", "O", "O", "O", "O", "O", "O", "O", "O", "O", "O", "O", "O", "O", "O", "O", "O", "O", "O", "O", "O", "O", "O", "O", "O", "O", "Ta", "Ta", "Ta", "Ta", "Ta", "Ta", "Ta", "Ta", "Ta", "Ta", "Ta", "K", "K", "K", "K", "K", "K", "K", "K", "K", "K", "K", "O", "O", "O", "O", "O", "O", "O", "O", "O", "O", "O", "O", "O", "O", "O", "O", "O", "O", "O", "O", "O", "O", "O", "O", "O", "O", "O", "O", "O", "O", "O", "O", "O", "O", "O", "O", "O", "O", "O", "Hf", "Hf", "Hf", "Hf", "Hf", "Hf", "Hf", "Hf", "Hf", "Hf", "Hf", "Hf", "Hf", "Pb", "Pb", "Pb", "Pb", "Pb", "Pb", "Pb", "Pb", "Pb", "Pb", "Pb", "Pb", "Pb"], "cell": [[5.643, 0.0, 0.0], [0.0, 5.643, 0.0], [0.0, -0.15641, 49.427441]], "positions": [[1.258682, 1.336064, 49.289311], [1.410542, 1.410984, 7.979311], [1.412653, 1.410199, 15.958594], [4.232042, 1.410516, 7.980355], [4.23465, 1.410528, 15.962181], [1.473618, 4.224834, 49.240011], [1.410958, 4.232484, 7.979311], [1.413135, 4.232106, 15.955342], [4.232458, 4.232016, 7.980355], [4.23468, 4.231265, 15.960135], [0.017839, -0.011609, 1.963418], [0.000791, -5.2e-05, 9.974791], [0.008775, -0.006492, 17.952402], [2.79641, 2.842089, 2.03044], [2.820709, 2.821448, 9.974791], [2.817087, 2.82422, 17.952098], [1.403435, 1.407406, 3.991252], [1.410542, 1.410984, 11.970272], [1.423448, 1.398668, 19.954632], [4.233586, 1.410815, 3.977679], [4.232042, 1.410516, 11.969228], [4.241451, 1.41472, 19.924299], [1.399281, 4.237175, 4.002635], [1.410958, 4.232484, 11.970272], [1.411297, 4.227796, 19.962435], [4.229988, 4.241734, 3.98793], [4.232458, 4.232016, 11.969228], [4.223247, 4.241919, 19.947467], [5.636866, 0.00421, 5.981132], [5.642209, 5.2e-05, 13.964708], [2.822372, 2.821089, 5.993105], [2.822291, 2.821552, 13.964708], [2.847888, 2.78658, 21.928117], [-0.01523, 0.011891, -0.000815], [0.0, 0.0, 7.979833], [0.003462, -0.000833, 15.958507], [2.8215, 2.8215, 7.979833], [2.824136, 2.821351, 15.958367], [-0.002531, 0.001288, 4.003764], [0.0, 0.0, 11.96975], [0.024025, 0.004083, 19.953756], [2.815861, 2.825367, 3.977048], [2.8215, 2.8215, 11.96975], [2.846745, 2.824505, 19.953483], [2.8134, 0.006695, 1.996501], [2.821659, -0.000217, 9.974791], [2.829591, -0.000361, 17.944101], [5.630618, 2.822616, 1.994482], [5.642841, 2.821283, 9.974791], [5.651174, 2.821232, 17.945814], [2.819953, 0.00188, 5.986778], [2.821341, 0.000217, 13.964708], [-0.002739, 2.822303, 5.986715], [0.000159, 2.821717, 13.964708], [0.019565, 2.827526, 21.971738], [1.133654, 1.690311, 24.147362], [1.091976, 1.668868, 32.423161], [1.099904, 1.612206, 40.914202], [3.93615, 1.097506, 24.04415], [3.913476, 1.032318, 32.606613], [3.919842, 0.985519, 41.068839], [4.135355, 1.264186, -0.054134], [1.74699, 4.551363, 23.914175], [1.729524, 4.490368, 32.423161], [1.730815, 4.439743, 40.856945], [4.521819, 3.945734, 24.168895], [4.551024, 3.853818, 32.606613], [4.561502, 3.7951, 41.038207], [4.376256, 4.151903, -0.118543], [0.167733, -0.148578, 26.180436], [0.175719, -0.072189, 34.628956], [0.154445, -0.214851, 43.089349], [2.672595, 2.942101, 26.178636], [2.645781, 2.749311, 34.628956], [2.665117, 2.786066, 43.078705], [1.726599, 1.061223, 28.318403], [1.729524, 1.008255, 36.834752], [1.746704, 0.930925, 45.222207], [4.541321, 1.689085, 28.185239], [4.551024, 1.644805, 36.6513], [4.553133, 1.597402, 45.100133], [1.095386, 3.88615, 28.428949], [1.091976, 3.829755, 36.834752], [1.067014, 3.757663, 45.311427], [3.897287, 4.533173, 28.237729], [3.913476, 4.466305, 36.6513], [3.897266, 4.42558, 45.174264], [5.602442, 0.006679, 21.928526], [5.47576, -0.012268, 30.403316], [5.467281, -0.096252, 38.857095], [5.544201, -0.082173, 47.315766], [2.985132, 2.741861, 30.402199], [2.997219, 2.725248, 38.857095], [2.930696, 2.580601, 47.274137], [0.01778, -0.008861, 24.070755], [0.0, -0.060157, 32.514887], [-3.8e-05, -0.110553, 40.971689], [2.828416, 2.817486, 24.069566], [2.8215, 2.761343, 32.514887], [2.823877, 2.712387, 40.966769], [2.807914, 2.836092, -0.032481], [-0.003228, -0.035006, 28.292096], [0.0, -0.08422, 36.743026], [-0.005153, -0.133713, 45.210271], [2.821308, 2.789206, 28.291553], [2.8215, 2.73728, 36.743026], [2.81325, 2.688319, 45.193129], [2.771244, -0.077687, 26.204573], [2.766146, -0.072189, 34.628956], [2.766616, -0.156343, 43.09004], [0.055358, 2.848949, 26.143809], [0.055354, 2.749311, 34.628956], [0.048595, 2.737846, 43.06952], [2.87149, 0.02279, 22.080085], [2.869539, -0.030523, 30.39679], [2.876854, -0.096252, 38.857095], [2.836594, -0.08325, 47.29729], [5.589751, 2.759548, 30.405823], [5.587646, 2.725248, 38.857095], [5.582608, 2.670179, 47.305526]]}}, "run_times": ["r²SCAN relaxation of a strained layer in the DFT code, 4 runs (20 atoms): 20 to 85 s each on 16 vCPUs (AMD EPYC, Intel Xeon).", "r²SCAN bands and permittivity of a strained layer in the DFT code, 2 runs (20 atoms): 50 to 134 s each on 16 vCPUs (AMD EPYC).", "r²SCAN, HSE06, dielectric-dependent hybrid and spin–orbit levels of a strained layer in the DFT code, 2 runs (20 atoms): 105 to 179 s each on 16 vCPUs (AMD EPYC).", "r²SCAN relaxation of the superlattice (120 atoms): 281 s on 16 vCPUs (AMD EPYC)."]}